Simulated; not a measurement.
{"material": "amorphous SiO₂/largely crystalline HfO₂ with an oxide layer of 50% Mg and 50% Tm, at 3.6×10¹⁴ cations/cm²", "family": "thinner and thicker dipole layers between amorphous silica and largely crystalline hafnia", "design": {"dopant": "Mg", "codopant": "Tm", "share": 50, "cations": 4}, "added_cations_1e14_per_cm2": {"Mg": 1.81, "Tm": 1.81}, "method": "Learned potentials made this structure. NEP89 quenched the two films, and PET-MAD relaxed them, and then, with every mass set to 25 u, melted the middle of the stack at 5000 K, held it at 3200 K for 4.5 ps, cooled it to 1400 K in 9 ps and then to 100 K, and relaxed it. r²SCAN in our DFT code at 500 eV (PAW, Γ point, dipole correction) then relaxed it for up to 12 steps, towards 0.12 eV/Å. Atoms tagged 0 stayed where the potentials put them, and those tagged 2 moved as one body. The undoped stacks' and crystalline oxides' values were calculated beforehand in our DFT code, with the same PAW files. A threshold shift is the vacuum step of a blank, which is the same stack with a layer of HfO₂, less this stack's. The learned potential is poor for open 4f shells, so it melted Lu in place of Tm, and only the DFT relaxation tells the two apart. There Tm is trivalent, with its 4f electrons held in the core, so their levels are left out of the gap. The blank's layer has as many cations as this one. What HSE06 adds to the blank is taken from a blank with eight. No cell was tested for whether bonds still join the silica to the hafnia.", "check_against_measurements": "At this dose the method failed its check. With La, Al and Y, mean shifts from the blank were 0.165 V off, where predicting no shift gives 0.166, though the three came out in the measured order. From the stack with no layer, which wasn't the check's zero, they were 0.05 V off. The measured values were interpolated or scaled from other doses, and the other elements and quantities are unchecked at this one. Measured with Mg alone, in other stacks: −0.2 V (Ritzenthaler et al., ICICDT 2015) and −0.5 V (Sato et al., VLSI Symposium 2008), both at unknown doses. No measured shift was compared for Tm.", "limits": "There is no silicon channel, gate metal or fixed charge, and the layer was put at the interface by hand. The potentials have no explicit long-range electrostatics. PET-MAD's energies favour large dipoles more than r²SCAN's do, so it probably exaggerates differences between layers. The slab's free faces can set its gap. The melt's height is fixed by an assumed volume for each oxide, which the added thickness mostly repeats.", "note": "This is one small glass. Its step scatters from glass to glass by 0.6 to 1.2 V, depending on the layer, so only the mean of many is a prediction. A state's shares are as our DFT code divides it among the atoms, and another division would give other shares.", "caution": "Some of these results are doubtful; see the notes after them.", "zero_of_the_shifts": "The blank only adds HfO₂ to HfO₂, which should shift nothing, yet its vacuum step lies 0.21 ± 0.05 V from that of the stack with no layer, for an unknown cause. So the zero of these shifts is unsure by about that much, and those from the blank were mostly more negative than the measured ones.", "threshold_shift_of_all_cells_V": {"mean": -0.26, "standard_error": 0.084, "cells": 127, "mean_from_the_stack_with_no_layer": -0.047}, "r2SCAN": {"vacuum_step_hafnia_less_silica_eV": -0.858, "slab_gap_eV": 3.978, "highest_filled_state_shares": {"O": 0.96, "Si": 0.0, "Hf": 0.04, "Mg": 0.0, "Tm": 0.0}, "lowest_empty_state_shares": {"O": 0.46, "Si": 0.03, "Hf": 0.43, "Mg": 0.01, "Tm": 0.06}, "threshold_shift_V": -0.514, "largest_force_left_eV_per_angstrom": 0.115, "dopants": {"Mg": {"effective_coordination_number": 4.25, "oxygen_bond_angstrom": 2.053, "share_of_its_oxygens_on_Si": 0.89, "share_of_its_oxygens_on_Hf": 0.78}, "Tm": {"effective_coordination_number": 3.82, "oxygen_bond_angstrom": 2.151, "share_of_its_oxygens_on_Si": 0.67, "share_of_its_oxygens_on_Hf": 0.67}}, "Si_O_Si_bridges": 37, "oxygens_on_one_Si": 22, "O_O_bonds": 0}, "structure_from_the_learned_potentials": {"cell_angstrom": [10.5, 10.5, 27.0], "elements": "O O O O O O O O O Si O O Si Si O Si Si Si O O O O O O O Si O O O O O Si O O O O O O O O O O Si Si Si O Si O O O Si O O O Si Si O O Si Si Si O Si O Si Si O O Si O Si Si O Hf O O O O O O O Hf Hf O O O Hf Hf O Hf O O O Hf Hf O Hf O O O Hf O O O O O O Hf O O O O Hf O O Hf O Hf Hf O O O O Hf O Hf O O O O O Hf O Hf Hf O Hf Hf O Hf O Hf O O Mg O Mg O Tm O O Tm O", "tags": "100100010010101110101101110110001101111000110010000000101110111110110000222121121221112121122211111112121211212221111122122112111222221221222122111111111", "positions_angstrom": [[1.94, 2.747, 9.949], [7.977, 2.748, 6.683], [0.426, 9.484, 7.265], [4.296, 8.491, 12.943], [2.584, 2.646, 5.555], [4.185, 0.449, 6.017], [9.515, 9.741, 5.079], [1.75, 5.425, 9.828], [2.039, 4.202, 7.582], [7.746, 1.691, 7.878], [1.544, 8.392, 10.884], [6.371, 1.012, 7.422], [2.152, 1.25, 9.327], [0.568, 9.525, 5.639], [6.684, 0.138, 16.045], [5.248, 4.733, 9.411], [10.088, 2.316, 15.141], [9.56, 9.828, 8.053], [5.862, 0.44, 10.107], [1.297, 8.131, 5.141], [8.084, 6.142, 10.074], [3.5, 0.436, 9.684], [8.597, 4.931, 5.441], [9.191, 7.357, 12.96], [7.545, 2.272, 9.362], [1.077, 3.985, 10.653], [0.085, 3.268, 6.053], [6.632, 7.747, 11.808], [5.503, 5.659, 10.771], [8.351, 9.051, 7.298], [9.152, 0.88, 7.883], [5.559, 10.349, 6.675], [1.622, 4.291, 12.15], [7.545, 5.306, 12.574], [2.138, 6.81, 7.317], [0.947, 0.394, 9.975], [9.72, 9.146, 9.502], [1.798, 10.456, 16.012], [10.012, 3.76, 10.797], [9.245, 4.48, 8.025], [2.243, 1.184, 7.708], [7.773, 6.522, 7.393], [7.01, 6.236, 11.325], [9.855, 8.764, 13.207], [9.147, 3.828, 6.517], [1.614, 5.299, 5.259], [6.209, 2.038, 10.248], [8.038, 7.598, 5.056], [1.598, 0.23, 5.306], [6.657, 4.666, 8.652], [1.607, 3.85, 6.063], [4.051, 5.562, 8.575], [10.165, 6.702, 6.421], [6.602, 9.758, 5.535], [2.395, 1.108, 15.005], [1.216, 6.734, 5.982], [6.367, 10.223, 13.146], [3.151, 0.299, 13.82], [4.746, 9.891, 9.438], [2.69, 1.112, 6.138], [5.467, 5.496, 17.397], [9.053, 2.412, 13.833], [0.408, 9.487, 10.574], [4.456, 8.539, 10.209], [5.944, 8.631, 13.007], [8.066, 5.465, 8.573], [5.019, 3.139, 9.798], [10.081, 9.758, 11.956], [8.619, 6.443, 6.02], [5.19, 9.317, 7.906], [2.451, 5.576, 8.33], [8.099, 9.102, 5.686], [5.722, 3.862, 20.127], [4.252, 7.363, 21.514], [2.957, 2.116, 21.889], [0.811, 8.736, 14.031], [5.399, 9.113, 21.94], [9.597, 5.723, 17.822], [1.754, 5.582, 18.247], [8.252, 3.864, 19.937], [6.271, 2.11, 14.605], [6.839, 5.613, 20.418], [1.588, 2.116, 20.414], [1.93, 2.193, 18.22], [4.194, 5.635, 18.402], [2.394, 7.427, 16.074], [1.589, 9.115, 20.412], [8.386, 4.121, 17.345], [0.15, 2.113, 21.941], [3.008, 0.454, 17.814], [3.928, 3.46, 13.522], [2.958, 9.118, 21.887], [2.956, 5.619, 21.888], [4.252, 0.363, 21.517], [5.714, 2.077, 16.623], [4.609, 1.614, 18.161], [2.959, 3.929, 17.74], [4.965, 4.063, 16.744], [9.971, 3.439, 16.285], [2.721, 6.583, 13.419], [8.174, 6.298, 14.441], [3.002, 7.365, 19.93], [10.409, 8.111, 17.016], [5.397, 5.612, 21.94], [7.928, 7.45, 16.18], [8.206, 5.616, 21.893], [2.123, 4.628, 15.926], [2.461, 4.587, 13.865], [0.472, 3.865, 20.128], [5.172, 6.895, 16.611], [0.473, 7.365, 20.127], [0.15, 9.114, 21.94], [9.503, 7.364, 21.52], [10.073, 5.888, 14.946], [7.13, 8.819, 18.213], [2.71, 8.411, 14.314], [8.952, 9.541, 14.307], [0.687, 6.145, 16.523], [4.251, 3.862, 21.518], [8.252, 0.364, 19.935], [4.378, 9.282, 17.14], [8.208, 2.116, 21.894], [8.254, 7.363, 19.935], [6.27, 8.693, 16.42], [7.236, 2.539, 17.766], [6.84, 2.115, 20.42], [2.12, 9.121, 18.364], [6.425, 7.897, 14.377], [7.563, 4.79, 15.694], [3.002, 0.365, 19.931], [5.724, 0.365, 20.127], [9.505, 0.363, 21.518], [0.473, 0.364, 20.124], [1.587, 5.616, 20.414], [3.392, 7.6, 17.849], [5.399, 2.113, 21.944], [6.84, 9.114, 20.417], [7.787, 0.715, 14.437], [5.726, 7.363, 20.126], [9.502, 3.864, 21.521], [8.208, 9.117, 21.892], [8.776, 7.552, 17.953], [3.0, 3.865, 19.933], [0.149, 5.615, 21.942], [10.458, 9.688, 15.826], [1.176, 2.174, 14.611], [8.535, 3.474, 12.09], [9.501, 0.94, 15.78], [3.237, 7.278, 11.216], [6.891, 5.544, 18.194], [6.606, 2.379, 11.781], [4.936, 1.7, 13.105], [3.515, 1.804, 15.961]]}, "structure_after_r2SCAN": {"cell_angstrom": [10.5, 10.5, 27.0], "elements": "O O O O O O O O O Si O O Si Si O Si Si Si O O O O O O O Si O O O O O Si O O O O O O O O O O Si Si Si O Si O O O Si O O O Si Si O O Si Si Si O Si O Si Si O O Si O Si Si O Hf O O O O O O O Hf Hf O O O Hf Hf O Hf O O O Hf Hf O Hf O O O Hf O O O O O O Hf O O O O Hf O O Hf O Hf Hf O O O O Hf O Hf O O O O O Hf O Hf Hf O Hf Hf O Hf O Hf O O Mg O Mg O Tm O O Tm O", "tags": "100100010010101110101101110110001101111000110010000000101110111110110000222121121221112121122211111112121211212221111122122112111222221221222122111111111", "positions_angstrom": [[2.025, 2.744, 9.925], [7.977, 2.748, 6.683], [0.426, 9.484, 7.265], [4.576, 8.449, 12.927], [2.584, 2.646, 5.555], [4.185, 0.449, 6.017], [9.515, 9.741, 5.079], [1.775, 5.425, 9.822], [2.039, 4.202, 7.582], [7.746, 1.691, 7.878], [1.635, 8.382, 10.755], [6.371, 1.012, 7.422], [2.189, 1.244, 9.32], [0.568, 9.525, 5.639], [7.111, 0.027, 15.909], [5.261, 4.745, 9.421], [10.437, 2.215, 14.972], [9.56, 9.828, 8.053], [5.888, 0.484, 10.118], [1.297, 8.131, 5.141], [8.17, 6.097, 10.06], [3.528, 0.416, 9.664], [8.597, 4.931, 5.441], [9.515, 7.206, 12.867], [7.578, 2.314, 9.335], [1.17, 3.976, 10.64], [0.085, 3.268, 6.053], [6.853, 7.73, 11.704], [5.572, 5.666, 10.771], [8.351, 9.051, 7.298], [9.152, 0.88, 7.883], [5.559, 10.349, 6.675], [1.791, 4.251, 12.108], [7.673, 5.249, 12.53], [2.138, 6.81, 7.317], [0.975, 0.408, 9.968], [9.741, 9.154, 9.502], [2.165, 10.319, 15.849], [10.112, 3.758, 10.787], [9.245, 4.48, 8.025], [2.243, 1.184, 7.708], [7.773, 6.522, 7.393], [7.114, 6.188, 11.308], [10.134, 8.627, 13.161], [9.147, 3.828, 6.517], [1.614, 5.299, 5.259], [6.262, 2.073, 10.233], [8.038, 7.598, 5.056], [1.598, 0.23, 5.306], [6.657, 4.666, 8.652], [1.607, 3.85, 6.063], [4.051, 5.562, 8.575], [10.165, 6.702, 6.421], [6.602, 9.758, 5.535], [2.726, 1.018, 14.867], [1.216, 6.734, 5.982], [6.68, 10.162, 13.026], [3.426, 0.21, 13.653], [4.793, 9.908, 9.445], [2.69, 1.112, 6.138], [5.911, 5.347, 17.267], [9.38, 2.333, 13.69], [0.476, 9.471, 10.529], [4.577, 8.567, 10.242], [6.211, 8.587, 12.93], [8.066, 5.465, 8.573], [5.05, 3.155, 9.825], [10.22, 9.703, 11.956], [8.619, 6.443, 6.02], [5.19, 9.317, 7.906], [2.451, 5.576, 8.33], [8.099, 9.102, 5.686], [6.21, 3.731, 19.968], [4.74, 7.232, 21.355], [3.444, 1.985, 21.73], [1.118, 8.655, 13.921], [5.887, 8.981, 21.781], [10.03, 5.575, 17.7], [2.23, 5.516, 18.081], [8.74, 3.733, 19.778], [6.675, 2.016, 14.492], [7.326, 5.481, 20.258], [2.076, 1.985, 20.255], [2.421, 2.071, 18.059], [4.654, 5.487, 18.288], [2.732, 7.284, 15.938], [2.077, 8.983, 20.253], [8.833, 3.959, 17.265], [0.638, 1.981, 21.782], [3.435, 0.29, 17.64], [4.224, 3.474, 13.371], [3.445, 8.986, 21.728], [3.444, 5.488, 21.729], [4.74, 0.232, 21.358], [6.192, 1.924, 16.505], [5.096, 1.293, 17.952], [3.394, 3.826, 17.58], [5.39, 3.898, 16.657], [10.374, 3.298, 16.16], [2.98, 6.572, 13.314], [8.535, 6.13, 14.344], [3.49, 7.233, 19.77], [10.766, 7.977, 16.869], [5.885, 5.481, 21.78], [8.277, 7.262, 16.024], [8.694, 5.484, 21.734], [2.511, 4.504, 15.791], [2.756, 4.586, 13.741], [0.96, 3.734, 19.968], [5.587, 6.74, 16.49], [0.961, 7.234, 19.968], [0.638, 8.983, 21.781], [9.991, 7.233, 21.36], [10.456, 5.713, 14.802], [7.529, 8.683, 18.045], [3.031, 8.427, 14.291], [9.22, 9.335, 14.303], [1.064, 6.004, 16.382], [4.739, 3.731, 21.358], [8.74, 0.233, 19.776], [4.697, 9.109, 16.763], [8.696, 1.985, 21.735], [8.742, 7.232, 19.776], [6.646, 8.581, 16.25], [7.673, 2.384, 17.702], [7.327, 1.984, 20.26], [2.584, 8.969, 18.206], [6.74, 7.83, 14.262], [7.97, 4.597, 15.61], [3.49, 0.234, 19.772], [6.212, 0.234, 19.968], [9.993, 0.232, 21.359], [0.961, 0.233, 19.964], [2.075, 5.485, 20.254], [3.79, 7.402, 17.674], [5.887, 1.982, 21.785], [7.328, 8.983, 20.258], [8.155, 0.593, 14.266], [6.214, 7.232, 19.967], [9.99, 3.732, 21.362], [8.696, 8.986, 21.733], [9.142, 7.388, 17.782], [3.487, 3.734, 19.774], [0.637, 5.484, 21.783], [10.788, 9.578, 15.721], [1.519, 2.07, 14.46], [8.649, 3.412, 12.03], [9.869, 0.829, 15.592], [3.335, 7.26, 11.176], [7.344, 5.416, 18.051], [6.765, 2.395, 11.731], [5.201, 1.649, 13.1], [3.916, 1.689, 15.751]]}, "notes_on_the_results": {"known_limit": "Where our DFT code holds a lanthanide's 4f shell in the core, it uses pslibrary's PAW files with an added f projector. That projector was set by agreement with VASP, so a repeat in VASP isn't wholly independent. "}, "run_times": ["melt and quench of 2 cells with the learned potential PET-MAD, 64 runs (153 atoms): 1,889 to 3,567 s each on 4 vCPUs (AMD EPYC, Intel Xeon).", "r²SCAN relaxation in our DFT code, 128 runs (153 atoms): 100 to 646 s each on 16 vCPUs (AMD EPYC, Intel Xeon).", "HSE06 single point in our DFT code, 4 runs (153 atoms): 414 to 759 s each on 16 vCPUs (AMD EPYC)."]}